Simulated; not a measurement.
{"formula": "Sr2AgGa", "space_group": "P2_1/m", "property": "orbital make-up of the electronic states", "method": {"name": "r²SCAN, with Löwdin's projections of the states", "program": "our DFT code", "known_error": "In our tests on 61 crystals, our DFT code and VASP agreed within 0.05 eV on a centre and 1 point on a share nine times in ten, but another choice of orbitals often changes a share by 10 to 60% of itself, and typically moves a centre by 0.1 eV, or by 0.3 for an early metal's d and 0.7 for a metal's p."}, "notes": ["Our DFT code projects the states on free atoms' orbitals, made orthogonal by Löwdin's method, and our own script averages over energy, so counts and shares are approximate.", "A shell's centre is the mean energy of the middle 80% of its filled states, over all its element's atoms, and its marks are the means around their 10% and 90% points. Its count includes its share of the bonds, so a formally empty shell has one too.", "Energies are from the Fermi level, and states are counted down to −12 eV, or −17 for Ga 4s and Ga 4p. A shell may have gaps between its marks, so its centre is a mean and needn't be a level. Weight in a distant band can pull a mark far out, and the centre too.", "Densities of states are of both spins, and are converged to about 5%, except beside narrow peaks and in dips. Those at the Fermi level are averaged over about 0.1 eV, so beside a steep edge they take in its tail.", "The rest of the states lies in shells that aren't named, such as most elements' outer s, or in no orbital, as between the atoms. Most metals' empty p shells aren't projected on, so their neighbours' counts and shares take in part of that weight.", "The empty d shell of Sr is projected on for the shares, and not for the counts.", "The d shell of Sr is wide enough to take in part of the neighbours' states, so its weight at the Fermi level can be too high."], "values": {"filled_shells": {"Ag 4d": {"electrons_per_atom": 9.9, "centre_eV": -5.05, "lower_mark_eV": -5.3, "upper_mark_eV": -4.7}, "Ga 4s": {"electrons_per_atom": 1.6, "centre_eV": -5.86, "lower_mark_eV": -6.9, "upper_mark_eV": -2.3}, "Ga 4p": {"electrons_per_atom": 3.3, "centre_eV": -1.18, "lower_mark_eV": -3.5, "upper_mark_eV": -0.2}}, "states_at_the_fermi_level_per_eV_per_atom": 0.55, "mean_states_per_eV_per_atom_in_ranges_from_the_fermi_level": {"−1.5 to 0 eV": 0.58, "−0.3 to 0 eV": 0.79, "0 to 0.3 eV": 0.53, "0 to 1.5 eV": 0.72}, "shares_at_the_fermi_level_percent": {"Ga 4p": 44, "Sr 4d": 39, "Ag 4d": 2, "Ga 4s": 1, "the rest": 13}, "states_at_the_fermi_level_per_eV_per_atom_of_its_element": {"Sr 4d": 0.43, "Ag 4d": 0.05, "Ga 4s": 0.02, "Ga 4p": 0.97}}, "structure": {"cell": {"a": 6.07, "b": 4.764, "c": 9.036, "beta": 105.05}, "sites": [["Sr", "2e", 0.2114, 0.25, 0.427], ["Sr", "2e", 0.7156, 0.25, 0.9298], ["Ag", "2e", 0.6697, 0.25, 0.2762], ["Ga", "2e", 0.1638, 0.25, 0.7772]], "relaxed_in": "r²SCAN", "starting_structure": "a calculated one from the Alexandria database"}, "ground_state": {"method": "r²SCAN", "program": "our DFT code", "energy_above_hull_meV_per_atom": 46, "magnetic_order": "none"}, "notes_on_the_results": {"notes": ["Within 1.5 eV of the Fermi level the density of states, per eV and atom and averaged over about 0.1 eV, is highest (0.94) at +0.90 eV. Within 1.5 eV of the Fermi level it is lowest (0.37) at −1.10 eV."]}, "run_times": {"this_property": ["Our DFT code, r²SCAN single point with density of states, 2 runs (8 atoms, 192 k-points, 1,232-point k-mesh for the density of states): 44 to 50 s each on 16 vCPUs (Intel Xeon).", "Of these, the runs added for the analysis of the shells (methods run: r²SCAN) used 12 vCPU-minutes.", "Of these, the runs added for the analysis of the Fermi level (methods run: r²SCAN) used 13 vCPU-minutes.", "A calculation may also rest on runs that weren't added for it."]}}